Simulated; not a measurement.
{"series": "Core levels after adsorption of MeOH on the bare (100) faces of group IV", "what_changes": "the crystal", "about": "These values are gathered from the members' own records, and the series may have further members that aren't given here. A pair of members is compared in the methods that have both. The methods disagree on it if two put it in opposite orders, each by more than any stated margin, and it's otherwise too close to tell if one is within that margin. Signs are counted likewise. A percentage is null where the mean size is within the margin. Agreement between methods doesn't show that they're right.", "quantities": [{"quantity": "O 1s binding energy from the clean face's vacuum level, in eV", "methods_and_checks": ["Plane-wave PAW DFT in VASP 6.6.1, as the difference of total energies with and without a core hole, corrected on a surface for the hole's periodic images. Each functional takes the same structure, which r²SCAN+rVV10 in our DFT code relaxed, mostly from a learned potential's proposal. Each element's binding energies are tied to one measured line, so the functionals' agreement on their size shows little, and it's their changes between members that test them. The runs have a frozen core, and on our test molecules r²SCAN's 2p shifts of Al, Si, P and S were on average 6 to 7% larger than all-electron PySCF's, by up to 0.6 eV, and some metals' were off by as large a share or more. A small shift whose initial- and final-state parts nearly cancel can be off by a larger one. A member with unlike atoms of an element gives the sort that its note names. Unless the quantity names an element, that atom can be of another element from one member to the next, as the one that binds comes first. Outside metals each face has its own zero, its vacuum level, so a change of binding energy between faces includes that of their potentials, and spectra wouldn't show it as it stands. Members can differ in their site and coverage, and their own records have the known errors."], "members": [{"member": "bare Si(100), with buckled dimers (p(2×2))", "note": "1s of O in MeOH, bonded to H and C, and to Si of the surface", "r²SCAN": 540.05, "HSE06": 540.04, "PBEsol": 539.92}, {"member": "bare Si₀.₅Ge₀.₅(100), with buckled dimers (p(2×2))", "note": "1s of O in MeOH, bonded to H and C, and to Si of the surface; its own record has a doubt. Its energy was slow to settle, probably as electrons drifted into a level that the hole pulls down, so every functional's value may include some or all of that transfer.", "HSE06": 539.69, "PBEsol": 539.57}, {"member": "bare Ge(100), with buckled dimers (p(2×2))", "note": "1s of O in MeOH, bonded to H and C, and to Ge of the surface; its own record has a doubt. Its energy was slow to settle, probably as electrons drifted into a level that the hole pulls down, so every functional's value may include some or all of that transfer.", "HSE06": 538.94, "PBEsol": 538.88}]}, {"quantity": "shift from free MeOH's O bonded to H and C, in eV", "methods_and_checks": ["Plane-wave PAW DFT in VASP 6.6.1, as the difference of total energies with and without a core hole, corrected on a surface for the hole's periodic images. Each functional takes the same structure, which r²SCAN+rVV10 in our DFT code relaxed, mostly from a learned potential's proposal. Each element's binding energies are tied to one measured line, so the functionals' agreement on their size shows little, and it's their changes between members that test them. The runs have a frozen core, and on our test molecules r²SCAN's 2p shifts of Al, Si, P and S were on average 6 to 7% larger than all-electron PySCF's, by up to 0.6 eV, and some metals' were off by as large a share or more. A small shift whose initial- and final-state parts nearly cancel can be off by a larger one. A member with unlike atoms of an element gives the sort that its note names. Unless the quantity names an element, that atom can be of another element from one member to the next, as the one that binds comes first. Outside metals each face has its own zero, its vacuum level, so a change of binding energy between faces includes that of their potentials, and spectra wouldn't show it as it stands. Members can differ in their site and coverage, and their own records have the known errors."], "members": [{"member": "bare Si(100), with buckled dimers (p(2×2))", "note": "1s of O in MeOH, bonded to H and C, and to Si of the surface; counted from free MeOH's O bonded to H and C", "r²SCAN": 0.95, "HSE06": 0.95, "PBEsol": 0.74}, {"member": "bare Si₀.₅Ge₀.₅(100), with buckled dimers (p(2×2))", "note": "1s of O in MeOH, bonded to H and C, and to Si of the surface; counted from free MeOH's O bonded to H and C; its own record has a doubt. Its energy was slow to settle, probably as electrons drifted into a level that the hole pulls down, so every functional's value may include some or all of that transfer.", "HSE06": 0.59, "PBEsol": 0.39}, {"member": "bare Ge(100), with buckled dimers (p(2×2))", "note": "1s of O in MeOH, bonded to H and C, and to Ge of the surface; counted from free MeOH's O bonded to H and C; its own record has a doubt. Its energy was slow to settle, probably as electrons drifted into a level that the hole pulls down, so every functional's value may include some or all of that transfer.", "HSE06": -0.16, "PBEsol": -0.3}]}, {"quantity": "C 1s binding energy from the clean face's vacuum level, in eV", "methods_and_checks": ["Plane-wave PAW DFT in VASP 6.6.1, as the difference of total energies with and without a core hole, corrected on a surface for the hole's periodic images. Each functional takes the same structure, which r²SCAN+rVV10 in our DFT code relaxed, mostly from a learned potential's proposal. Each element's binding energies are tied to one measured line, so the functionals' agreement on their size shows little, and it's their changes between members that test them. The runs have a frozen core, and on our test molecules r²SCAN's 2p shifts of Al, Si, P and S were on average 6 to 7% larger than all-electron PySCF's, by up to 0.6 eV, and some metals' were off by as large a share or more. A small shift whose initial- and final-state parts nearly cancel can be off by a larger one. A member with unlike atoms of an element gives the sort that its note names. Unless the quantity names an element, that atom can be of another element from one member to the next, as the one that binds comes first. Outside metals each face has its own zero, its vacuum level, so a change of binding energy between faces includes that of their potentials, and spectra wouldn't show it as it stands. Members can differ in their site and coverage, and their own records have the known errors."], "members": [{"member": "bare Si(100), with buckled dimers (p(2×2))", "note": "1s of C in MeOH, bonded to 3 H and O; its own record has a doubt. Its energy was slow to settle, probably as electrons drifted into a level that the hole pulls down, so every functional's value may include some or all of that transfer.", "HSE06": 292.39}, {"member": "bare Si₀.₅Ge₀.₅(100), with buckled dimers (p(2×2))", "note": "1s of C in MeOH, bonded to 3 H and O; its own record has a doubt. Its energy was slow to settle, probably as electrons drifted into a level that the hole pulls down, so every functional's value may include some or all of that transfer.", "HSE06": 292.14, "PBEsol": 291.85}, {"member": "bare Ge(100), with buckled dimers (p(2×2))", "note": "1s of C in MeOH, bonded to 3 H and O; its own record has a doubt. Its energy was slow to settle, probably as electrons drifted into a level that the hole pulls down, so every functional's value may include some or all of that transfer.", "HSE06": 291.76, "PBEsol": 291.56}]}, {"quantity": "shift from free MeOH's C bonded to 3 H and O, in eV", "methods_and_checks": ["Plane-wave PAW DFT in VASP 6.6.1, as the difference of total energies with and without a core hole, corrected on a surface for the hole's periodic images. Each functional takes the same structure, which r²SCAN+rVV10 in our DFT code relaxed, mostly from a learned potential's proposal. Each element's binding energies are tied to one measured line, so the functionals' agreement on their size shows little, and it's their changes between members that test them. The runs have a frozen core, and on our test molecules r²SCAN's 2p shifts of Al, Si, P and S were on average 6 to 7% larger than all-electron PySCF's, by up to 0.6 eV, and some metals' were off by as large a share or more. A small shift whose initial- and final-state parts nearly cancel can be off by a larger one. A member with unlike atoms of an element gives the sort that its note names. Unless the quantity names an element, that atom can be of another element from one member to the next, as the one that binds comes first. Outside metals each face has its own zero, its vacuum level, so a change of binding energy between faces includes that of their potentials, and spectra wouldn't show it as it stands. Members can differ in their site and coverage, and their own records have the known errors."], "members": [{"member": "bare Si(100), with buckled dimers (p(2×2))", "note": "1s of C in MeOH, bonded to 3 H and O; counted from free MeOH's C bonded to 3 H and O; its own record has a doubt. Its energy was slow to settle, probably as electrons drifted into a level that the hole pulls down, so every functional's value may include some or all of that transfer.", "PBEsol": -0.4}, {"member": "bare Si₀.₅Ge₀.₅(100), with buckled dimers (p(2×2))", "note": "1s of C in MeOH, bonded to 3 H and O; counted from free MeOH's C bonded to 3 H and O; its own record has a doubt. Its energy was slow to settle, probably as electrons drifted into a level that the hole pulls down, so every functional's value may include some or all of that transfer.", "HSE06": -0.38, "PBEsol": -0.63}, {"member": "bare Ge(100), with buckled dimers (p(2×2))", "note": "1s of C in MeOH, bonded to 3 H and O; counted from free MeOH's C bonded to 3 H and O; its own record has a doubt. Its energy was slow to settle, probably as electrons drifted into a level that the hole pulls down, so every functional's value may include some or all of that transfer.", "PBEsol": -0.92}]}, {"quantity": "shift from the substrate's own line, of a surface atom that the species has changed, in eV", "methods_and_checks": ["Plane-wave PAW DFT in VASP 6.6.1, as the difference of total energies with and without a core hole, corrected on a surface for the hole's periodic images. Each functional takes the same structure, which r²SCAN+rVV10 in our DFT code relaxed, mostly from a learned potential's proposal. Each element's binding energies are tied to one measured line, so the functionals' agreement on their size shows little, and it's their changes between members that test them. The runs have a frozen core, and on our test molecules r²SCAN's 2p shifts of Al, Si, P and S were on average 6 to 7% larger than all-electron PySCF's, by up to 0.6 eV, and some metals' were off by as large a share or more. A small shift whose initial- and final-state parts nearly cancel can be off by a larger one. A member with unlike atoms of an element gives the sort that its note names. Unless the quantity names an element, that atom can be of another element from one member to the next, as the one that binds comes first. Outside metals each face has its own zero, its vacuum level, so a change of binding energy between faces includes that of their potentials, and spectra wouldn't show it as it stands. Members can differ in their site and coverage, and their own records have the known errors."], "members": [{"member": "bare Si(100), with buckled dimers (p(2×2))", "note": "2p3/2 of surface Si bonded to 3 Si, and to O of the species", "r²SCAN": 0.97, "HSE06": 1.01, "PBEsol": 0.9}, {"member": "bare Si₀.₅Ge₀.₅(100), with buckled dimers (p(2×2))", "note": "2p3/2 of surface Si bonded to 2 Si and Ge, and to O of the species", "r²SCAN": 0.82, "HSE06": 0.88, "PBEsol": 0.75}, {"member": "bare Ge(100), with buckled dimers (p(2×2))", "note": "3d5/2 of surface Ge bonded to 3 Ge, and to O of the species", "r²SCAN": 0.51, "HSE06": 0.57, "PBEsol": 0.45}], "agreement": {"margin": 0.1, "all methods": {"on_each_member's_sign": {"agree": 3, "disagree": 0}, "on_each_pair's_order": {"agree": 3, "disagree": 0}}, "HSE06 against r²SCAN": {"on_each_member's_sign": {"agree": 3, "disagree": 0}, "on_each_pair's_order": {"agree": 3, "disagree": 0}, "mean_difference": 0.0533, "mean_absolute_difference_as_percent_of_the_mean_size": 7.0, "mean_absolute_difference_in_changes_between_members_as_percent_of_their_mean_size": 4.3}, "PBEsol against r²SCAN": {"on_each_member's_sign": {"agree": 3, "disagree": 0}, "on_each_pair's_order": {"agree": 3, "disagree": 0}, "mean_difference": -0.0667, "mean_absolute_difference_as_percent_of_the_mean_size": 8.7, "mean_absolute_difference_in_changes_between_members_as_percent_of_their_mean_size": 2.2}}}]}